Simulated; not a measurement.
{"step": "AlI2* → AlI* + I*", "face": "NiAl(110)", "about": "Part of a network of reactions for the thermal atomic layer deposition of NiAl on itself. The slab was cut from the crystal at rev-vdW-DF2's lattice (a = 2.881 Å), and is 6.2 Å thick, with its lowest 50% of atoms held and Al and Ni outermost. In rev-vdW-DF2 it had the lowest surface energy of 8 endings of 5 low-index faces that aren't polar, each in its smallest cell, at chemical potentials midway between those of the film's equilibria with its two neighbouring solids. In rev-vdW-DF2's tests of this slab with Cl, CO and an adatom, a finer k-mesh than the energies' moved an energy of adsorption by up to 0.02 eV (1.2%), a wider cell (where the site was the same) by 0.01 eV (1.1%), and more held layers by 0.04 eV (2.9%), where the percentages are of those energies' mean size.", "method": "Plane-wave PAW DFT in our DFT code. rev-vdW-DF2 made the structures and vibrations, from starts that learned potentials proposed, and r²SCAN+rVV10, optB88-vdW and RPBE are single points on those structures. optB88-vdW is close kin to rev-vdW-DF2, so their agreement shows little, and RPBE has no dispersion, so it binds large fragments too weakly. A star marks what is adsorbed. Each fragment is alone in its cell on a clean face, where a film that grows is crowded and rough. Energies are electronic, with no zero-point energy unless they say so. The slab is Al32Ni32, with its lowest 32 atoms held, in a cell of 0.94 nm² by 22.5 Å, with a dipole correction. Its k-mesh is 2×2 shifted for structures and 3×3 for energies, which are extrapolated from a Gaussian smearing of 0.2 eV. Each energy had a search for lower electronic states. rev-vdW-DF2's also tested for a magnet, and the other methods have spin only where it found one. Wavenumbers are with the slab held still, so by the reduced mass the stretch of a bond to one of its atoms is too low, by up to about half where that atom is much the lighter. Reactants and products are each at their lowest found, and apart, from runs that aren't among those timed here. Atoms count as bonded within 1.22 times the sum of their covalent radii plus 0.1 Å, and hollows of different stacking aren't told apart.", "search": "The learned potential PET-MAD began 18 scans and 40 guesses with the bonds half made, and refined the lowest, which it also tried at 24 other places. Another learned potential climbed from 32 copies of the lowest tops. DFT tried 4 of the lowest paths, and a lower one may exist. Moves between sites and conformers are taken to be faster than the step. One calculator jumped between all these structures, which is the likely cause of any warning on its trajectory's energy.", "known_errors": ["Against 15 barriers of small molecules on Ru, Rh, Ir and NiAl, derived from measurements (three are those of functionals that match molecular beams, one of them RPBE), the mean absolute error was 0.41 eV (46% of the mean size) in rev-vdW-DF2, 0.50 (55%) in r²SCAN+rVV10, 0.35 (39%) in optB88-vdW and 0.16 (18%) in RPBE. On average rev-vdW-DF2 put the 7 from the gas 0.56 eV (77%) too low, the 5 splittings on the surface 0.29 eV (31%) too low and the 3 recombinations 0.28 eV (22%) too high. In rev-vdW-DF2, 29 differences between them of over 0.2 eV (0.87 on average) were 58% off, and 86% had the right sign. So rev-vdW-DF2 missed our pass mark (0.2 eV and 25%, with differences under 50% off and 85% right in sign). RPBE met it. Trends between faces are barely tested. No measured case had a halogen, a precursor or a large ligand, or was on Mo or a silicide.", "In all 26 whole reactions that were checked against tabulated enthalpies (of metal halides, carbonyls and RuO₄), all four methods put the way from the gaseous precursor to the film too far uphill, by a mean 1.6 to 1.9 eV a molecule (47% to 57% of the mean size). Their spread doesn't show this error, and how it's shared among the steps is unknown.", "A random 162 steps were searched again on PET-MAD alone, about three times as hard and from another seed. In rev-vdW-DF2 its top was over 0.1 eV lower (about 14% of a typical barrier) in 24, and that much higher in 11. Only 10 of the lower ones were converged saddles that lead to the products, and those were at most 0.5 eV lower.", "As a test of the program alone, VASP made r²SCAN+rVV10 single points on the same structures for 1099 steps of smaller fragments without spin. Its barriers differed from our DFT code's by a mean 0.004 eV (0.6% of their mean size), and by at most 0.03."], "outcome": "The top is a saddle that was converged on DFT's forces, with a negative curvature along its mode. DFT relaxations from its two sides gave the structures before and after it. Those could stop at 0.05 eV/Å, so either may be a shelf and no true minimum.", "top_above_the_reactants_eV": {"rev-vdW-DF2": 0.09, "r²SCAN+rVV10": 0.07, "optB88-vdW": 0.12, "RPBE": 0.12, "range": "0.05 eV, of values near zero (0.05 eV without RPBE)"}, "reaction_energy_eV": {"rev-vdW-DF2": -0.11, "r²SCAN+rVV10": -0.24, "optB88-vdW": -0.03, "RPBE": -0.08, "range": "0.21 eV, 183% of their mean size (0.21 eV without RPBE)", "signs": "too near zero to tell"}, "rates": {"about": "By transition-state theory, at kT/h over the highest in free energy of the top and the two sides, with no tunnelling, diffusion or count of equivalent paths. Where two fragments meet, a constant is per site, and is to be multiplied by both coverages. The adsorbate's atoms vibrate harmonically on a rigid slab, with imaginary modes and those under 50 cm⁻¹ raised to that, which understates the entropy of what is loosely bound.", "°C": [200, 300, 400], "forward": {"rev-vdW-DF2_zero_point_change_to_the_top_eV": -0.01, "rev-vdW-DF2_prefactor_over_the_top_at_300_°C_per_s": "1.5e+12", "log10_rate_constant_per_s": {"rev-vdW-DF2": [11.2, 11.4, 11.5], "r²SCAN+rVV10": [11.5, 11.6, 11.7], "optB88-vdW": [10.9, 11.1, 11.3], "RPBE": [11.0, 11.2, 11.3], "range": [0.6, 0.5, 0.4], "range_without_RPBE": [0.6, 0.5, 0.4]}}, "backward": {"rev-vdW-DF2_zero_point_change_to_the_top_eV": -0.01, "rev-vdW-DF2_prefactor_over_the_top_at_300_°C_per_s": "2.1e+12", "log10_rate_constant_per_s": {"rev-vdW-DF2": [10.2, 10.5, 10.8], "r²SCAN+rVV10": [9.0, 9.6, 10.0], "optB88-vdW": [10.7, 11.0, 11.2], "RPBE": [10.3, 10.7, 10.9], "range": [1.7, 1.4, 1.2], "range_without_RPBE": [1.7, 1.4, 1.2]}}}, "in_rev-vdW-DF2": {"apart": {"AlI2*": "Al to 2 Al and 2 Ni", "AlI*": "Al to 2 Al and 2 Ni", "I*": "I to 2 Al and 2 Ni"}, "along_the_path": {"before": {"eV_against_the_top_on_the_structures_mesh": -0.11, "parting_Al1–I2_Å": 2.59, "bonded": "Al to 2 Al and 2 Ni; I to 1 Al"}, "top": {"eV_against_the_top_on_the_structures_mesh": 0.0, "parting_Al1–I2_Å": 2.9, "bonded": "Al to 2 Al and 2 Ni; I to 1 Al and 1 Ni"}, "after": {"eV_against_the_top_on_the_structures_mesh": -0.21, "parting_Al1–I2_Å": 3.94, "bonded": "Al to 2 Al and 2 Ni; I to 2 Al and 2 Ni"}}, "at_the_top": {"bonds_to_the_slab_Å": {"Al1–Ni(s)": [2.36, 2.45], "Al1–Al(s)": [2.75, 2.92], "I2–Al(s)": [2.88], "I2–Ni(s)": [3.02]}, "own_bonds_Å": {"Al1–I2": 2.9, "Al1–I3": 2.5}, "bader_charge_e": 0.29, "bader_charges_e": {"Al1": 1.53, "I2": -0.56, "I3": -0.69}, "work_function_eV": {"clean": 4.89, "with_it": 5.02}, "d_band_centre_of_the_bonded_atoms_when_clean_eV": -1.53, "largest_move_of_a_slab_atom_Å": 0.13, "wavenumbers_cm-1": "18i 19 23 43 78 96 127 192 408", "structure_Å": "Al1 0.00 0.00 1.82; I2 -2.55 1.16 2.56; I3 1.04 -0.55 4.02; Al(s) -1.49 1.28 -0.11; Al(s) 1.93 -1.19 -0.02; Ni(s) 0.99 1.15 -0.10; Ni(s) -0.59 -1.13 -0.17; Ni(s) -3.97 1.17 -0.11"}}, "run_times": ["a search for a fragment's poses with the learned potential PET-MAD (67 atoms): 366 s on 16 vCPUs (AMD EPYC).", "a search for a step's saddles with the learned potential PET-MAD (67 atoms): 523 s on 16 vCPUs (AMD EPYC).", "rev-vdW-DF2 search for a saddle and its ends in our DFT code, with the learned potential PET-MAD choosing the steps, 2 runs (67 atoms): 207 to 286 s each on 16 vCPUs (AMD EPYC).", "rev-vdW-DF2 relaxation of a slab in our DFT code (64 atoms): 23 s on 16 vCPUs (AMD EPYC).", "rev-vdW-DF2 single point on a slab in our DFT code, with a search for lower electronic states, 3 runs (64 to 67 atoms): 11 to 189 s each on 16 vCPUs (AMD EPYC).", "r²SCAN+rVV10 single point on a slab in our DFT code, with a search for lower electronic states, 2 runs (64 to 67 atoms): 71 to 108 s each on 16 vCPUs (AMD EPYC).", "optB88-vdW single point on a slab in our DFT code, with a search for lower electronic states, 2 runs (64 to 67 atoms): 18 to 37 s each on 16 vCPUs (AMD EPYC).", "RPBE single point on a slab in our DFT code, with a search for lower electronic states, 2 runs (64 to 67 atoms): 17 to 27 s each on 16 vCPUs (AMD EPYC).", "searches for saddles and their ends with a learned potential, and not DFT (67 atoms): 18 s on one shared H100.", "rev-vdW-DF2 force constants of an adsorbate by finite differences in our DFT code (67 atoms): 173 s on 16 vCPUs (AMD EPYC)."]}